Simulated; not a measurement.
{"property": "capture of carriers at a defect's level", "host": "monoclinic ZrO₂", "formula": "ZrO2", "space_group": "P2_1/c", "defect": "Mn on a site of Zr", "symbol": "Mn_Zr", "level": "(-1/-2)", "series": ["Capture at the levels of Mn_Zr in monoclinic ZrO₂", "Capture at the (-1/-2) level of Mn_Zr in monoclinic ZrO₂, alone and with a neighbouring defect", "Capture at the (-1/-2) level of defects on a site of Zr in monoclinic ZrO₂", "Capture at the (-1/-2) level of Mn on a cation's site, in several hosts"], "method": "Every value is calculated by DFT, and not measured, in our plane-wave PAW DFT code. Each is under its method's name: the screened hybrid HSE06; DD-r²SCAN, which is r²SCAN with a share of 1/ε∞ = 0.206 of unscreened exact exchange; the middle-range hybrid HISS; or plain r²SCAN, whose gap is too narrow. The cell has 144 sites, on r²SCAN's lattice, with one mean-value k-point and smooth cutoffs centred on 510 eV (HSE06 and HISS) and 540 eV (DD-r²SCAN and r²SCAN). Each charge's start came from a search of many sites, shapes and spins in r²SCAN and HSE06. HSE06 relaxed those starts. To find two states that a downhill path joins, one charge's structure is then given the other charge and relaxed. Each method relaxed both states at those spins, and followed each along the line through the minima, with closed shells kept unpolarised. Lower electronic states were searched for at both minima's structures, and not at the other points. The points take a looser SCF tolerance than the default, which moved a test's energy by under 0.2 meV. Where the carrier leaves its orbital on the defect, the difference of the two curves is extended as a straight line. Levels have Kumagai and Oba's correction (Phys. Rev. B 89, 195205), and count from that method's own band edges. The ions beyond the cell are added, as a second vibration that a point charge displaces, to the relaxation energies, Huang–Rhys factors, light, barriers and cross-sections. Cross-sections follow Alkauskas, Yan and Van de Walle (Phys. Rev. B 90, 075202), on each method's anharmonic curves. All take HSE06's electron–phonon coupling with the bands within 26 meV of the edge, uncorrected for the cell's charge, and a point charge's Sommerfeld factor at HSE06's harmonic mean mass. That analysis is by our own code. There is no spin–orbit coupling, dispersion term, vibrational entropy or narrowing of the gap by vibrations.", "lab_check": {"result": "This kind missed most of the marks that were set before it was compared with measurements. Only its levels passed. The figures are HSE06's, mostly for Si, Ge and GaN, and no gate oxide or silicon nitride was checked.", "levels": "Passed in HSE06 and DD-r²SCAN, and missed in the other two. 55 of 57 were found, and missed by 0.13 eV on average (10% of the gap), and by up to 0.67. DD-r²SCAN's missed by 0.13, HISS's by 0.18 and r²SCAN's by 0.28. Differences within a host missed by 0.14 eV, which is 90% of their mean size, though those over 0.2 eV had the right sign in 93% of pairs. The only three in oxides (Ga₂O₃ and ZnO) were all about 0.4 eV too shallow (34 to 71% of their depth). HSE06's gaps of GaN and AlN are 8% too narrow, and the other hybrids' 5 to 16% too wide. Oxides' gaps may be further off.", "relaxation_energies": "Missed. 20 were too large by 0.17 eV on average (53% of the measured mean), as an offset and not a factor, and the other hybrids' were larger still. In GaN about 0.07 eV of that comes from how the measured ones are defined. Changes within a host were good to 28%, and those over 0.1 eV had the right sign in 96% of pairs. Ten phonon energies were 37% too low, largely as they leave out the ions beyond the cell.", "light": "Missed. All 16 energies were too low, by 0.45 eV on average (17%; DD-r²SCAN's missed by 12% and HISS's by 11%) and by up to 1.3 in ZnO, though changes over 0.2 eV within a host all had the right sign. Ten widths in GaN were within 11% on average, but their order was unreliable.", "cross_sections": "Missed badly. 30 of 44 got a value. The 16 that release under three times their relaxation energy were off by a median factor of 10, and by up to 10⁵. The other 14 were off by a median factor of about 6,000, and by up to 10¹⁰ or more, nearly all too low, as were all 7 at attractive centres.", "barriers": "Missed. The cross-sections' own had a value for only 11, which missed by 0.02 eV on average, or as much as their size. Of the 16 classical barriers on the curves, 8 were under 0.1 eV, and the rest were 0.12 to 2.3 eV. So a high barrier or a small cross-section here doesn't show that the real capture is slow."}, "known_error": "A random sample, of 69 levels of 25 defects, was repeated in HSE06 in a cell about twice as large, at one k-point. In gaps over 2 eV the levels moved by 0.3% of the gap on average, the relaxation energies by 1.5% of their mean and the barriers by 5% of theirs. In narrower gaps those were 1.3%, 7% and 27%, the last mostly in a few cases. Cross-sections typically moved under twofold, but at worst by over 10⁵ (in Ge). By the later, fuller set of those repeats, about one in nine distances between the minima, and one in seven Huang–Rhys factors, moved by 10% or more. Searching 26 crossings in all coordinates changed their barriers by about 20% of their mean, and lowered 5 by over 0.1 eV. In a small cell, VASP's HSE06 repeated 172 sums of the two relaxation energies to 0.3% of their mean in the wider gaps, and to 0.5% in the narrower. In one more it ended in another electronic state, and was 55% higher. A barrier that rests on an extended curve is rough. Searching 47 defects again, with three times the random moves, found a state that was over 0.1 eV lower at 5 of their 154 stable charges (3%), all in oxides.", "definitions": "Q is the mass-weighted distance along the straight line from the higher charge's minimum (x = 0) to the lower's (x = 1). A charge's relaxation energy is its energy at the other's structure above its own minimum. Its phonon energy is from the cell's curvature along Q about that minimum, and its Huang–Rhys factor counts the phonons in its relaxation. A barrier on the curves is the least classical energy at which the two states meet, with the carrier at its band's edge. Tunnelling or a crossing off the line can make a real activation energy far lower, and a repulsive centre's field adds to it. Marcus's is (released − λ)²/4λ, for the mean relaxation energy λ, where the two are within twofold. A capture is inverted if it releases more than the final charge's relaxation energy. Light's energies are vertical ones, between the level and that band's edge. They're given where they lie in the gap and both charges keep the carrier on the defect, and don't show that it glows. A width is at half height, for a Gaussian. It takes one vibration along the line for all those in the cell, and so is narrower than they would give wherever soft and stiff ones both take part. A cross-section is for direct capture by many phonons alone, into one final structure, and is the coefficient over √(3kT/m), with the density-of-states mass. It leaves out capture through excited or hydrogen-like states, other vibrations, Auger capture and light, so a real one can be far larger. The carrier is taken to be in its band, though many oxides trap holes by themselves. A host's atom between the sites, with an empty site beside it, has sometimes just swung aside by about 1 Å, with its bonds whole. A small v is a vacancy.", "notes_with_values_in_HSE06_unless_they_name_another_method": ["In this host HSE06 traps a hole with no defect, about 0.18 eV from its band's edge. So a defect binds one only by as much as its level is deeper than that.", "Some of these results are doubtful; see the notes after them."], "band_gap_eV": {"HSE06": 5.29, "DD-r²SCAN": 6.01, "HISS": 6.14, "r²SCAN": 4.15}, "level_above_valence_band_eV": {"HSE06": 2.76, "DD-r²SCAN": 3.03, "HISS": 3.1, "r²SCAN": 2.39}, "distance_between_the_minima_u½Å": {"HSE06": 2.83, "DD-r²SCAN": 2.79, "HISS": 2.83, "r²SCAN": 2.66}, "longest_move_of_an_atom_Å": {"HSE06": 0.25, "DD-r²SCAN": 0.25, "HISS": 0.25, "r²SCAN": 0.25}, "part_of_each_relaxation_energy_from_ions_beyond_the_cell_eV": 0.27, "states": [{"charge": -1, "net_spin_μB": 4, "structure_in_HSE06": "One Mn lies on a 7-fold site of Zr, with 6 O at 1.88 to 2.28 Å.", "relaxation_energy_eV": {"HSE06": 1.43, "DD-r²SCAN": 1.44, "HISS": 1.59, "r²SCAN": 1.23}, "phonon_energy_meV": {"HSE06": 42, "DD-r²SCAN": 42, "HISS": 44, "r²SCAN": 40}, "Huang_Rhys_factor": {"HSE06": 31.0, "DD-r²SCAN": 31.0, "HISS": 33.0, "r²SCAN": 27.0}}, {"charge": -2, "net_spin_μB": 5, "structure_in_HSE06": "One Mn lies on a 7-fold site of Zr, with 7 O at 2.09 to 2.45 Å.", "relaxation_energy_eV": {"HSE06": 1.62, "DD-r²SCAN": 1.64, "HISS": 1.79, "r²SCAN": 1.36}, "phonon_energy_meV": {"HSE06": 34, "DD-r²SCAN": 35, "HISS": 36, "r²SCAN": 34}, "Huang_Rhys_factor": {"HSE06": 42.0, "DD-r²SCAN": 42.0, "HISS": 45.0, "r²SCAN": 35.0}}], "electron_capture": {"reaction": "Mn_Zr(-1) + e⁻ → Mn_Zr(-2)", "centre": "repulsive", "energy_released_eV": {"HSE06": 2.53, "DD-r²SCAN": 2.98, "HISS": 3.04, "r²SCAN": 1.76}, "barrier_rests_on_an_extended_curve_in": "DD-r²SCAN and r²SCAN", "barrier_on_the_curves_eV": {"r²SCAN": 0.04}, "Marcus's_barrier_eV": {"HSE06": 0.17, "DD-r²SCAN": 0.34, "HISS": 0.27, "r²SCAN": 0.04}, "emitted_light_eV": {"HSE06": 0.91, "DD-r²SCAN": 1.34, "HISS": 1.25, "r²SCAN": 0.41}, "its_width_at_0_K_eV": {"HSE06": 0.66, "DD-r²SCAN": 0.67, "HISS": 0.7}, "absorbed_light_that_frees_the_carrier_eV": {"HSE06": 3.97, "DD-r²SCAN": 4.43, "HISS": 4.63, "r²SCAN": 2.99}, "direct_multiphonon_cross_section_at_300_K_cm²": {"HSE06": 4e-19, "DD-r²SCAN": 1.1e-20, "HISS": 4.6e-20, "r²SCAN": 5.2e-18}, "its_range_among_the_hybrids_in_decades": 1.6, "in_HSE06": {"coupling_eV_per_u½Å": 0.0064, "coupling_taken_at": "Mn_Zr(-2)", "Sommerfeld_factor_at_300_K": 0.012, "coefficient_at_300_K_cm³_per_s": 2.7e-12, "cross_section_cm²": {"150 K": 5.6e-20, "450 K": 1.3e-18}, "its_activation_energy_near_300_K_eV": 0.08}}, "hole_capture": {"reaction": "Mn_Zr(-2) + h⁺ → Mn_Zr(-1)", "centre": "attractive", "energy_released_eV": {"HSE06": 2.76, "DD-r²SCAN": 3.03, "HISS": 3.1, "r²SCAN": 2.39}, "barrier_rests_on_an_extended_curve_in": "DD-r²SCAN, HISS and r²SCAN", "barrier_on_the_curves_eV": {"HSE06": "not found, as the level stops moving", "DD-r²SCAN": "0.4 to 0.6, by where the extension begins", "HISS": "0.3 to 0.5, by where the extension begins", "r²SCAN": "0.4 to 0.6, by where the extension begins"}, "Marcus's_barrier_eV": {"HSE06": 0.25, "DD-r²SCAN": 0.36, "HISS": 0.29, "r²SCAN": 0.23}, "emitted_light_eV": {"HSE06": 1.32, "DD-r²SCAN": 1.58, "HISS": 1.51, "r²SCAN": 1.16}, "its_width_at_0_K_eV": {"HSE06": 0.51, "DD-r²SCAN": 0.52, "HISS": 0.54, "r²SCAN": 0.49}, "absorbed_light_that_frees_the_carrier_eV": {"HSE06": 4.38, "DD-r²SCAN": 4.67, "HISS": 4.89, "r²SCAN": 3.75}, "no_cross_section": "The curves give none."}, "agreement_between_methods": {"the_level_lies": {"in the gap's upper half": "HSE06, DD-r²SCAN, HISS and r²SCAN"}, "the_electron's_capture_is": {"inverted": "HSE06, DD-r²SCAN, HISS and r²SCAN"}, "the_hole's_capture_is": {"inverted": "HSE06, DD-r²SCAN, HISS and r²SCAN"}, "range_of_λ_among_the_hybrids_as_percent_of_its_mean": 10}, "atoms_in_HSE06": {"orbital_that_takes_the_carrier": "By Löwdin's projections at x = 0.5 and one k-point, which can make like atoms differ, it has 52% on Mn1 (mostly d), 13% on O1 (mostly p), 12% on O2 (mostly p), 7% on O3 (mostly p) and 6% on O4 (mostly p), and 1% on the half of the atoms that is furthest from the defect.", "bonds_and_near_distances_that_change_most_Å_from_-1_to_-2": ["O7–Mn1 2.779 → 2.454", "O2–Mn1 1.922 → 2.245", "O3–Mn1 2.070 → 2.329", "O1–Mn1 1.884 → 2.094", "O4–Zr2 2.377 → 2.198", "Zr1–O3 2.289 → 2.184"], "columns": "atom | place at x = 0, in Å from the defect's middle | move to x = 1, in Å | moments at x = 0 and 1, in μB | Bader charges likewise", "nearest_atoms": ["Mn1 | 0.00 0.00 0.00 | 0.05 -0.06 0.22 | 3.74 4.56 | 1.90 1.57", "O1 | -1.59 1.01 -0.10 | -0.11 0.04 -0.02 | 0.03 0.06 | -1.27 -1.33", "O2 | -0.68 -0.75 -1.64 | -0.01 -0.05 -0.13 | 0.00 0.04 | -1.27 -1.33", "O3 | 1.59 -1.14 -0.69 | 0.17 -0.12 -0.13 | 0.01 0.04 | -1.36 -1.39", "O4 | 0.78 1.27 1.54 | 0.04 0.16 0.15 | 0.01 0.04 | -1.36 -1.38", "O5 | -1.06 -1.63 0.98 | -0.03 -0.04 0.00 | 0.06 0.05 | -1.32 -1.33", "O6 | 1.28 1.55 -1.07 | 0.01 -0.01 0.04 | 0.05 0.03 | -1.37 -1.37", "O7 | 1.37 -1.31 2.04 | -0.04 0.08 -0.07 | 0.01 0.03 | -1.35 -1.38", "Zr1 | 2.77 0.35 -1.97 | -0.02 -0.03 0.01 | 0.01 0.01 | 2.73 2.73", "Zr2 | -0.33 2.92 2.84 | 0.02 0.00 0.00 | 0.00 0.01 | 2.72 2.73"]}, "curves_in_HSE06": {"columns": "x | Q in u½Å | the cell's energy in eV above its own minimum, of Mn_Zr(-1) | of Mn_Zr(-2). Brackets mark a point that the curve leaves out, as one charge's electrons are changing their state there or before it, and a dash one that wasn't obtained.", "points": ["-1.05 | -2.96 | 2.634 | –", "-0.80 | -2.28 | 1.431 | –", "-0.56 | -1.58 | 0.630 | (3.363)", "-0.31 | -0.87 | 0.177 | 2.438", "0.00 | 0.00 | 0.000 | 1.350", "0.25 | 0.71 | 0.096 | 0.724", "0.50 | 1.42 | 0.352 | 0.307", "0.75 | 2.12 | 0.725 | 0.074", "1.00 | 2.83 | 1.165 | 0.000", "1.34 | 3.80 | (1.753) | 0.126", "1.75 | 4.95 | (2.520) | 0.586", "2.17 | 6.15 | – | 1.402", "2.60 | 7.36 | – | 2.626"]}, "host_crystal": {"primitive_cell_Å": ["5.1534 0.0000 -0.0098", "0.0000 5.2249 0.0000", "-0.8617 0.0000 5.2606"], "supercell_matrix": [[-1, -2, -1], [1, -2, 1], [-2, 1, 1]], "nearest_image_Å": 12.5, "means_over_directions_in_r²SCAN": {"optical_permittivity": 4.86, "static_permittivity": 20.1, "mean_longitudinal_optical_phonon_meV": 87}, "masses_of_one_band_and_valley_in_HSE06": {"electron": {"density_of_states": 3.1, "harmonic_mean": 1.4}, "hole": {"density_of_states": 3.3, "harmonic_mean": 2.6}}}, "notes_on_the_results": {"notes_with_values_in_HSE06_unless_they_name_another_method": ["In HSE06 the level stops moving along the line before it reaches the valence band. An excited state, which an extended curve may follow, or other motions could still take it there, so this doesn't show that holes are captured slowly."]}, "run_times": ["HSE06 relaxation and search for lower electronic states in our DFT code, 3 runs (144 atoms): 30 to 34 s each on one H100.", "HSE06 in our DFT code: both charges' relaxations, the points of both curves, and the searches for lower electronic states (144 atoms): 230 s on one H100.", "HSE06 relaxation of the perfect supercell, and band edges in the primitive cell, in our DFT code (144 atoms): 16 s on one H200.", "HSE06 electron–phonon couplings with the band edges in our DFT code (144 atoms): 161 s on one H100.", "DD-r²SCAN in our DFT code: both charges' relaxations, the points of both curves, and the searches for lower electronic states (144 atoms): 253 s on one H100.", "DD-r²SCAN relaxation of the perfect supercell, and band edges in the primitive cell, in our DFT code (144 atoms): 24 s on one H200.", "HISS in our DFT code: both charges' relaxations, the points of both curves, and the searches for lower electronic states (144 atoms): 254 s on one H100.", "HISS relaxation of the perfect supercell, and band edges in the primitive cell, in our DFT code (144 atoms): 33 s on one H200.", "r²SCAN in our DFT code: both charges' relaxations, the points of both curves, and the searches for lower electronic states (144 atoms): 1,039 s on 32 vCPUs (AMD EPYC 9755).", "r²SCAN relaxation of the perfect supercell, and band edges in the primitive cell, in our DFT code (144 atoms): 12 s on 32 vCPUs (AMD EPYC)."]}